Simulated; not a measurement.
{"formula": "NaZnSb", "space_group": "P4/nmm", "property": "electric field gradients and quadrupole couplings", "method": {"name": "r²SCAN", "program": "dft", "known_error": "In our tests on 74 crystals, 83 quadrupole couplings of various elements lay typically 10% from the measured ones, and within 25% four times in five, though small ones can be far off."}, "notes": ["The gradients are for atoms at rest. Vzz is the tensor's principal value of largest size. A coupling is the size of eQVzz/h, for the isotope's tabulated quadrupole moment Q (Stone, IAEA, INDC(NDS)-0833, 2021).", "Spin–orbit coupling is left out, which can move the gradients at and beside Sb. In our tests it moved some heavy elements' by next to nothing, and Bi's in Bi₂Se₃ by over half.", "The remaining notes are on the crystal's structure and ground state.", "A real form can lie above another if it is made at high pressure or temperature. DFT can also misrank two forms, as r²SCAN puts rutile above anatase, and hcp Co above bcc."], "caution": "Some of these results are doubtful; see the notes after them.", "values": {"sites": {"Na": {"Vzz_1e21_V_per_m2": 0.03}, "Zn": {"Vzz_1e21_V_per_m2": -1.47, "asymmetry": 0.0, "isotope": "67Zn", "quadrupole_coupling_size_MHz": 4.33, "highest_NQR_line_MHz": 1.3}, "Sb": {"Vzz_1e21_V_per_m2": -0.69, "asymmetry": 0.0, "Vzz_axis": "along c", "isotope": "121Sb", "quadrupole_coupling_size_MHz": 9.11, "highest_NQR_line_MHz": 2.73}}}, "structure": {"origin_choice": 2, "cell": {"a": 4.42, "c": 7.443}, "sites": [["Na", "2c", 0.25, 0.25, 0.3434], ["Zn", "2a", 0.75, 0.25, 0], ["Sb", "2c", 0.25, 0.25, 0.7778]], "relaxed_in": "r²SCAN", "starting_structure": "a measured one from the Crystallography Open Database"}, "ground_state": {"method": "r²SCAN", "program": "dft", "energy_above_hull_meV_per_atom": 9, "magnetic_order": "none"}, "notes_on_the_results": {"notes": ["At Sb, a coarser mesh of k-points changes the gradient by 19%.", "By Löwdin's projections, Sb's p orbital along the axis of Vzz holds 1.57 electrons, and the two across it 1.53 each on average. These counts move charge from anions to cations, so they compare only between sites with like neighbours, and to about 0.03 electron. In our tests an imbalance of under 0.2 electron followed the gradient poorly.", "At Na and Zn, a coarser mesh of k-points may change the gradient by up to a quarter, or by 0.04 × 10²¹ V/m² where it is small.", "At Na the asymmetry comes out as 0.00, and 23Na's coupling and highest NQR line as 0.071 and 0.036 MHz. Only Vzz is given as a value, and it shows only that the gradient is near zero, since in a metal so small a one may be mostly the k-mesh's noise.", "The remaining notes are on the crystal's structure and ground state.", "The crystal lies 9 meV per atom above another structure of this formula, one built by analogy with a form of NaCdSb, in space group Pnma."]}, "run_times": {"this_property": ["r²SCAN single point with electric field gradients (6 atoms, 2,704 k-points): 9 s on 16 vCPUs (AMD EPYC).", "r²SCAN single point with electric field gradients (6 atoms, 1,200 k-points): 13 s on 4 vCPUs (AMD EPYC).", "r²SCAN single point (6 atoms, 640 k-points): 15 s on 4 vCPUs (AMD EPYC).", "Together these used 4.3 vCPU-minutes."]}}